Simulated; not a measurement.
{"formula": "Pr2PtO4", "space_group": "Cmce", "property": "refractive index and optical absorption", "method": {"name": "r²SCAN by independent particles, moved to HSE06's gap, without excitons, local fields, phonons or spin–orbit coupling", "program": "our DFT code", "known_error": "We have no test with 4f electrons held in the core, and in our tests on 54 other crystals with direct gaps over 1.2 eV, it missed the refractive index measured below the gap by 3% on average."}, "notes": ["The onsets share the error of HSE06's gap. We have no test on such crystals, and in our tests on nine compounds of Pd, Pt or Ir without moments, none an oxide, fluoride or chloride, HSE06 missed the measured gap by 0.3 eV on average, either way.", "The remaining notes are on the crystal's structure and ground state.", "Pr is calculated as trivalent, with its 4f electrons held in the core, so their moment and levels are left out. Its PAW file is pslibrary's, regenerated with an added f projector that was set by agreement with VASP.", "Pr's filled 4f level can really lie above the anions' bands, and narrow the gap greatly.", "With spin–orbit coupling a gap in r²SCAN is usually too narrow, so it needn't be nearer the real one than the gap without.", "The ground state's values with spin–orbit coupling are our DFT code's without it, plus the changes that VASP finds in r²SCAN, since our DFT code can't add it with our PAW files that hold 4f electrons in the core."], "caution": "Some of these results are doubtful; see the notes after them.", "values": {"refractive_index_at_long_wavelengths": 2.37, "electronic_permittivity": 5.63, "refractive_index_at_589_nm": 2.56, "refractive_index_at_589_nm_by_polarisation": {"along a": 2.17, "along b": 2.74, "along c": 2.74}, "birefringence_at_long_wavelengths": 0.365, "birefringence_at_589_nm": 0.564, "abbe_number": null, "onset_of_direct_absorption_at_1_per_μm_eV": 2.79, "onset_above_band_gap_eV": 0.78, "onset_of_direct_absorption_at_10_per_μm_eV": 2.83, "direct_absorption_at_589_nm_per_μm": 0.012, "efficiency_of_an_ideal_solar_cell_0.5_μm_thick_by_direct_absorption_percent": 5.2}, "structure": {"cell": {"a": 12.948, "b": 5.692, "c": 5.688}, "sites": [["Pr", "8d", 0.3445, 0, 0], ["Pt", "4a", 0, 0, 0], ["O", "8e", 0.25, 0.2413, 0.25], ["O", "8f", 0, 0.1901, 0.69]], "relaxed_in": "r²SCAN", "starting_structure": "a calculated one from the Alexandria database"}, "ground_state": {"method": "r²SCAN", "program": "our DFT code", "energy_above_hull_meV_per_atom": 11, "magnetic_order_without_4f_moments": "none"}, "notes_on_the_results": {"notes": ["Every transition is moved up by 1.14 eV, which makes the least direct gap 2.03 eV, as in HSE06. That is also its band gap, to within 0.02 eV.", "The transition across r²SCAN's least direct gap, at Γ, is forbidden or nearly so: its Kane energy 2|p|²/m is under 0.01 eV. The first transition at that point whose mean Kane energy is 1 eV or more lies 2.05 eV higher.", "Direct absorption that is under 1 per μm, but can still matter in a thick piece, begins at the least direct gap of 2.03 eV.", "Some polarisation reaches 1 per μm at 2.79 eV, and at 3.21 eV all of them do, a spread of 0.43 eV. By axis, it is first reached at 3.21 eV along a, 2.79 eV along b and 2.79 eV along c.", "Up to 9 eV, the mean ε₂, smoothed by 0.1 eV, has peaks of 5.5 at 2.9 eV, 3.1 at 3.5 eV, 2.4 at 4.2 eV and 6.3 at 6.8 eV.", "Light of 589 nm lies above the direct gap, so the index there is the real part of a complex one, which we haven't tested and which can change fast with the wavelength. The mean index rises by 0.2805 from 656 to 486 nm, for an Abbe number of 5.6, which doesn't count, since the crystal absorbs at or near those wavelengths.", "Sunlight (AM1.5G) offers 14.2 mA/cm² above the band gap of 2.02 eV, of which a film 500 nm thick on a mirror, with no reflection at its front, absorbs 3.3. With only the radiative loss of a perfect absorber with that gap, a film's efficiency would be 5.2%. That is as uncertain as the absorption near the edge.", "The shift exceeds the gap that it corrects, so the strength of the absorption near the edge is uncertain. If p, d or f levels of Pt form a band edge, spin–orbit coupling mixes them, which can brighten a weak or forbidden transition, though not one that parity forbids, and can shrink the spread between polarisations. The 4f electrons of Pr are held in the core, so every transition from or to them is missing, and the real crystal can absorb light below these onsets.", "Spin–orbit coupling, which is left out, narrows the least direct gap by an estimated 0.14 eV, and may move the onsets by as much.", "The remaining notes are on the crystal's structure and ground state.", "The ground state's band edges weren't searched for again with spin–orbit coupling, so its gap with that may be too wide.", "In our tests on compounds of Rh, Ir, Pd, Pt or Au with oxygen or a halogen, so narrow a gap in r²SCAN was typically 45 to 65% narrower than HSE06's, which may itself be too wide."]}, "run_times": {"this_property": ["Our DFT code, HSE06 single point with band energies (14 atoms, 90 k-points, bands at 3 k-points): 2.9 min on 16 vCPUs (Intel Xeon).", "Our DFT code, r²SCAN single point with independent-particle optics, 2 runs (14 atoms, 144 k-points): 54 s (1 k-point for the optics, 49 empty bands) and 46 min (75 empty bands, k·p interpolation between the k-points) on 4 vCPUs (Intel Xeon).", "Together these used 3.9 vCPU-hours."]}}